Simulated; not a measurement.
{"material": "amorphous SiO₂/largely crystalline HfO₂ with an oxide layer of 75% Ge and 25% Y", "family": "dipole layers between amorphous silica and largely crystalline hafnia", "design": {"dopant": "Ge", "codopant": "Y", "share": 25}, "added_cations_1e14_per_cm2": {"Ge": 5.44, "Y": 1.81}, "method": "Learned potentials made this structure. NEP89 quenched the two films, and PET-MAD relaxed them, and then, with every mass set to 25 u, melted the middle of the stack at 5000 K, held it at 3200 K for 4.5 ps, cooled it to 1400 K in 9 ps and then to 100 K, and relaxed it. r²SCAN at 500 eV (PAW, Γ point, dipole correction) then relaxed it for up to 12 steps, towards 0.12 eV/Å. Atoms tagged 0 stayed where the potentials put them, and those tagged 2 moved as one body. The undoped stacks' and crystalline oxides' values were calculated beforehand in the DFT code, with the same PAW files. A threshold shift is the vacuum step of a blank, which is the same stack with a layer of HfO₂, less this stack's.", "check_against_measurements": "This method missed its check: for six elements, differences between mean shifts were 0.32 V off, where 0.25 was allowed and predicting no change gives 0.44. That supports a large change's direction, and not its size. The other quantities are unchecked. No measured shift was compared for Ge. Measured with Y alone, in other stacks: −0.14 V for 0.1 nm of its oxide, and −0.22 V for 0.7 nm (Zheng et al., IEEE Transactions on Electron Devices, 2022).", "limits": "There is no silicon channel, gate metal or fixed charge, and the layer was put at the interface by hand. The potentials have no explicit long-range electrostatics. PET-MAD's energies favour large dipoles more than r²SCAN's do, so it probably exaggerates differences between layers. The slab's free faces can set its gap. The melt's height is fixed by an assumed volume for each oxide, which the added thickness mostly repeats.", "note": "This is one small glass. Its step scatters from glass to glass by 0.6 to 1.2 V, depending on the layer, so only the mean of many is a prediction. A state's shares are as the DFT code divides it among the atoms, and another division would give other shares.", "zero_of_the_shifts": "The blank only adds HfO₂ to HfO₂, which should shift nothing, yet its vacuum step lies 0.26 ± 0.05 V from that of the stack with no layer, for an unknown cause. So the zero of these shifts is unsure by about that much, and those from the blank were mostly more negative than the measured ones. This layer's mean shift is negative from the blank and positive from the stack with no layer, so the calculation doesn't show which way it moves a threshold.", "threshold_shift_of_all_cells_V": {"mean": -0.084, "standard_error": 0.071, "cells": 126, "mean_from_the_stack_with_no_layer": 0.177}, "r2SCAN": {"vacuum_step_hafnia_less_silica_eV": -0.424, "slab_gap_eV": 3.977, "highest_filled_state_shares": {"Si": 0.0, "O": 0.95, "Hf": 0.04, "Ge": 0.0, "Y": 0.0}, "lowest_empty_state_shares": {"Si": 0.01, "O": 0.5, "Hf": 0.36, "Ge": 0.11, "Y": 0.03}, "threshold_shift_V": -1.119, "largest_force_left_eV_per_angstrom": 0.08, "dopants": {"Ge": {"effective_coordination_number": 4.02, "oxygen_bond_angstrom": 1.772, "share_of_its_oxygens_on_Si": 0.13, "share_of_its_oxygens_on_Hf": 0.74}, "Y": {"effective_coordination_number": 4.18, "oxygen_bond_angstrom": 2.184, "share_of_its_oxygens_on_Si": 0.11, "share_of_its_oxygens_on_Hf": 0.56}}, "Si_O_Si_bridges": 46, "oxygens_on_one_Si": 4, "O_O_bonds": 0}, "structure_from_the_learned_potentials": {"cell_angstrom": [10.5, 10.5, 29.0], "elements": "Si O Si Si Si O O O O Si O O Si O O O O O Si O O Si O O Si Si O Si O Si O O O O Si O O Si O Si O O O Si Si O Si Si Si O Si O O O Si O O O O O O O O Si O O O O O Si O O Hf O Hf O O O O O O Hf O O O Hf Hf O Hf O O Hf Hf Hf O O Hf O Hf O O Hf Hf Hf O Hf O O O Hf O O Hf Hf Hf O O O O O O Hf O O Hf O O O O O O O O O O Hf O O Hf Hf O O O O Ge Ge Y O O Ge O O O O O O Ge O O Ge Ge O O O O Y O", "tags": "00001001110001000001110011011001110110111000011011000011100110111100100022121212221221212222211121112112212222112212212112211122222111111211111111111111111111111111111", "positions_angstrom": [[8.664, 9.329, 6.189], [10.185, 8.838, 6.128], [7.684, 6.596, 6.042], [7.259, 2.282, 8.468], [7.919, 8.738, 11.594], [2.057, 10.131, 6.11], [5.978, 1.662, 7.674], [2.754, 5.395, 10.941], [4.375, 7.237, 11.874], [2.865, 2.433, 8.954], [9.453, 3.037, 5.195], [3.985, 9.291, 7.585], [4.941, 5.082, 6.215], [9.929, 10.239, 9.321], [10.035, 4.465, 7.444], [1.264, 8.725, 8.174], [8.048, 9.364, 7.709], [1.68, 3.224, 8.241], [7.469, 8.053, 8.508], [4.718, 2.868, 12.117], [3.589, 7.274, 9.355], [2.581, 8.977, 13.89], [6.226, 5.941, 5.699], [8.746, 0.332, 5.578], [5.334, 4.362, 9.094], [3.995, 6.332, 10.616], [8.416, 2.32, 7.352], [9.14, 0.673, 10.4], [4.247, 3.188, 9.146], [5.539, 1.998, 6.128], [4.389, 0.881, 5.858], [0.474, 6.123, 12.251], [0.376, 8.026, 10.532], [7.948, 1.529, 9.727], [3.386, 0.126, 6.899], [2.356, 2.204, 10.461], [0.485, 4.8, 9.938], [2.026, 5.938, 6.062], [8.421, 10.274, 11.518], [4.854, 8.786, 11.854], [6.815, 3.728, 9.036], [6.88, 1.986, 5.205], [7.811, 8.13, 5.44], [4.512, 8.522, 8.886], [0.859, 4.606, 8.358], [10.352, 1.496, 11.14], [1.438, 1.118, 11.24], [1.22, 8.806, 6.552], [1.252, 5.029, 11.362], [5.268, 5.364, 10.348], [9.922, 4.499, 5.815], [8.8, 5.603, 5.42], [1.813, 5.718, 7.663], [5.887, 7.891, 8.368], [0.168, 7.71, 12.12], [1.505, 3.812, 12.436], [6.437, 8.785, 12.26], [4.932, 5.23, 7.818], [3.539, 5.602, 5.597], [1.72, 10.202, 10.494], [6.751, 5.576, 13.655], [0.9, 5.006, 5.299], [4.748, 9.357, 10.298], [0.718, 9.281, 9.583], [7.857, 8.105, 10.079], [9.088, 7.97, 12.44], [4.967, 3.49, 5.904], [1.839, 7.519, 5.809], [1.247, 8.538, 13.012], [8.409, 1.913, 5.781], [7.998, 6.759, 7.656], [3.024, 1.074, 8.143], [6.142, 5.215, 22.279], [7.254, 3.465, 21.989], [4.09, 3.606, 16.324], [9.976, 10.463, 21.791], [7.874, 5.03, 16.945], [7.585, 1.716, 23.803], [0.638, 5.321, 20.08], [4.776, 1.713, 23.755], [9.974, 3.458, 21.787], [3.478, 10.462, 23.378], [3.476, 0.92, 19.39], [2.006, 10.462, 21.986], [7.256, 10.467, 21.989], [9.991, 1.541, 17.616], [0.891, 1.712, 22.268], [6.039, 5.076, 20.178], [0.892, 8.712, 22.271], [2.334, 8.713, 23.8], [2.333, 1.715, 23.794], [8.73, 3.462, 23.376], [0.892, 5.211, 22.269], [9.569, 3.866, 19.785], [0.288, 3.52, 18.192], [3.116, 7.785, 14.834], [6.143, 8.717, 22.277], [10.375, 1.722, 15.513], [10.045, 7.118, 19.552], [5.187, 7.071, 18.535], [4.726, 10.465, 21.795], [4.066, 7.574, 16.561], [1.884, 4.938, 18.331], [8.73, 10.465, 23.378], [7.587, 5.214, 23.805], [5.173, 10.37, 19.516], [10.028, 1.713, 23.747], [4.777, 5.214, 23.754], [2.005, 6.962, 21.987], [6.14, 1.716, 22.278], [8.585, 5.593, 19.845], [2.677, 6.872, 18.027], [3.479, 6.962, 23.379], [3.476, 3.462, 23.378], [1.802, 10.473, 19.557], [9.973, 6.961, 21.787], [4.776, 8.712, 23.75], [2.108, 10.184, 14.878], [2.333, 5.212, 23.8], [4.716, 5.64, 16.111], [9.207, 10.301, 17.757], [8.732, 6.963, 23.379], [7.586, 8.719, 23.804], [0.638, 1.515, 20.034], [4.798, 3.521, 19.708], [3.479, 8.822, 19.92], [4.725, 6.963, 21.794], [10.028, 5.211, 23.744], [4.725, 3.463, 21.795], [2.005, 3.464, 21.982], [10.028, 8.708, 23.747], [10.03, 5.011, 15.143], [0.713, 8.676, 20.056], [6.259, 8.709, 20.261], [3.331, 5.399, 19.963], [6.608, 6.064, 15.483], [8.148, 1.974, 16.443], [7.254, 6.966, 21.994], [7.738, 9.205, 16.903], [6.853, 6.902, 19.645], [3.327, 3.532, 18.323], [8.346, 7.831, 18.634], [5.836, 1.75, 20.16], [1.362, 0.483, 17.581], [2.732, 0.225, 16.427], [3.687, 7.1, 19.586], [1.015, 3.578, 14.788], [6.321, 10.119, 17.913], [3.825, 9.485, 12.899], [8.7, 1.278, 14.87], [3.625, 9.456, 17.189], [2.086, 1.33, 12.722], [8.345, 2.805, 18.641], [8.196, 2.216, 13.539], [3.262, 3.448, 14.325], [8.186, 10.154, 15.14], [3.12, 2.816, 12.696], [0.054, 6.304, 17.722], [3.623, 1.671, 16.233], [9.441, 5.953, 16.421], [7.26, 3.314, 17.126], [8.436, 7.281, 15.92], [6.202, 3.59, 15.499], [6.002, 7.952, 16.013], [2.168, 4.499, 16.363], [6.456, 3.51, 13.322], [5.702, 3.366, 17.881]]}, "structure_after_r2SCAN": {"cell_angstrom": [10.5, 10.5, 29.0], "elements": "Si O Si Si Si O O O O Si O O Si O O O O O Si O O Si O O Si Si O Si O Si O O O O Si O O Si O Si O O O Si Si O Si Si Si O Si O O O Si O O O O O O O O Si O O O O O Si O O Hf O Hf O O O O O O Hf O O O Hf Hf O Hf O O Hf Hf Hf O O Hf O Hf O O Hf Hf Hf O Hf O O O Hf O O Hf Hf Hf O O O O O O Hf O O Hf O O O O O O O O O O Hf O O Hf Hf O O O O Ge Ge Y O O Ge O O O O O O Ge O O Ge Ge O O O O Y O", "tags": "00001001110001000001110011011001110110111000011011000011100110111100100022121212221221212222211121112112212222112212212112211122222111111211111111111111111111111111111", "positions_angstrom": [[8.664, 9.329, 6.189], [10.185, 8.838, 6.128], [7.684, 6.596, 6.042], [7.259, 2.282, 8.468], [7.832, 8.718, 11.601], [2.057, 10.131, 6.11], [5.978, 1.662, 7.674], [2.692, 5.394, 10.951], [4.302, 7.246, 11.862], [2.851, 2.42, 8.965], [9.453, 3.037, 5.195], [3.985, 9.291, 7.585], [4.941, 5.082, 6.215], [9.866, 10.206, 9.282], [10.035, 4.465, 7.444], [1.264, 8.725, 8.174], [8.048, 9.364, 7.709], [1.68, 3.224, 8.241], [7.469, 8.053, 8.508], [4.498, 2.808, 12.138], [3.589, 7.26, 9.338], [2.409, 8.954, 13.812], [6.226, 5.941, 5.699], [8.746, 0.332, 5.578], [5.312, 4.358, 9.102], [3.944, 6.32, 10.618], [8.416, 2.32, 7.352], [9.078, 0.629, 10.373], [4.23, 3.18, 9.164], [5.539, 1.998, 6.128], [4.389, 0.881, 5.858], [0.392, 6.107, 12.235], [0.241, 7.97, 10.466], [7.873, 1.477, 9.718], [3.386, 0.126, 6.899], [2.305, 2.134, 10.442], [0.435, 4.828, 9.906], [2.026, 5.938, 6.062], [8.4, 10.228, 11.51], [4.763, 8.797, 11.852], [6.8, 3.727, 9.031], [6.88, 1.986, 5.205], [7.811, 8.13, 5.44], [4.512, 8.522, 8.886], [0.859, 4.606, 8.358], [10.278, 1.492, 11.057], [1.345, 1.065, 11.192], [1.22, 8.806, 6.552], [1.178, 5.028, 11.341], [5.219, 5.345, 10.363], [9.922, 4.499, 5.815], [8.8, 5.603, 5.42], [1.813, 5.718, 7.663], [5.887, 7.891, 8.368], [0.046, 7.677, 12.063], [1.331, 3.754, 12.34], [6.348, 8.808, 12.248], [4.932, 5.23, 7.818], [3.539, 5.602, 5.597], [1.64, 10.143, 10.475], [6.384, 5.496, 13.592], [0.9, 5.006, 5.299], [4.693, 9.369, 10.291], [0.641, 9.238, 9.563], [7.804, 8.098, 10.081], [8.973, 7.902, 12.426], [4.967, 3.49, 5.904], [1.839, 7.519, 5.809], [1.102, 8.581, 12.881], [8.409, 1.913, 5.781], [7.998, 6.759, 7.656], [3.024, 1.074, 8.143], [5.469, 5.067, 22.131], [6.581, 3.317, 21.841], [3.642, 3.512, 16.262], [9.302, 10.314, 21.643], [7.436, 4.881, 16.818], [6.911, 1.568, 23.655], [0.022, 5.187, 19.948], [4.102, 1.564, 23.607], [9.301, 3.31, 21.639], [2.805, 10.314, 23.23], [2.871, 0.785, 19.295], [1.332, 10.313, 21.838], [6.582, 10.319, 21.841], [9.581, 1.365, 17.594], [0.217, 1.564, 22.12], [5.415, 4.939, 20.05], [0.219, 8.564, 22.123], [1.66, 8.565, 23.653], [1.66, 1.567, 23.646], [8.057, 3.314, 23.228], [0.219, 5.063, 22.121], [8.981, 3.731, 19.633], [-0.278, 3.426, 18.039], [2.834, 7.692, 14.707], [5.47, 8.568, 22.129], [10.044, 1.546, 15.452], [9.44, 6.97, 19.408], [4.578, 6.926, 18.464], [4.053, 10.317, 21.647], [3.612, 7.428, 16.514], [1.327, 4.815, 18.211], [8.056, 10.316, 23.23], [6.913, 5.065, 23.657], [4.571, 10.192, 19.288], [9.354, 1.565, 23.599], [4.103, 5.066, 23.606], [1.331, 6.814, 21.839], [5.466, 1.567, 22.13], [7.975, 5.446, 19.683], [2.121, 6.76, 17.884], [2.805, 6.813, 23.231], [2.803, 3.314, 23.23], [1.236, 10.279, 19.467], [9.3, 6.813, 21.639], [4.103, 8.564, 23.603], [1.9, 10.109, 14.822], [1.66, 5.064, 23.652], [4.282, 5.528, 16.042], [8.758, 10.138, 17.641], [8.059, 6.814, 23.231], [6.913, 8.57, 23.656], [-0.042, 1.33, 19.765], [4.253, 3.329, 19.569], [2.838, 8.676, 19.816], [4.052, 6.814, 21.646], [9.355, 5.062, 23.596], [4.052, 3.314, 21.648], [1.332, 3.316, 21.834], [9.355, 8.559, 23.599], [9.587, 4.855, 14.99], [0.1, 8.512, 19.932], [5.629, 8.574, 20.112], [2.677, 5.273, 19.86], [6.174, 5.958, 15.416], [7.813, 1.899, 16.326], [6.581, 6.818, 21.846], [7.264, 9.095, 16.801], [6.261, 6.758, 19.532], [2.795, 3.412, 18.211], [7.745, 7.693, 18.503], [5.227, 1.568, 20.005], [0.924, 0.252, 17.458], [2.387, 0.111, 16.426], [3.064, 6.956, 19.503], [0.592, 3.432, 14.684], [5.884, 10.062, 17.79], [3.702, 9.474, 12.88], [8.385, 1.138, 14.798], [3.31, 9.36, 17.224], [1.905, 1.258, 12.695], [7.764, 2.644, 18.553], [7.984, 2.115, 13.451], [2.888, 3.347, 14.318], [7.756, 10.046, 15.022], [2.898, 2.758, 12.697], [-0.463, 6.186, 17.592], [3.275, 1.55, 16.237], [8.978, 5.802, 16.261], [6.803, 3.16, 17.01], [7.99, 7.148, 15.779], [5.786, 3.448, 15.396], [5.558, 7.826, 16.016], [1.689, 4.383, 16.252], [6.259, 3.423, 13.259], [5.23, 3.279, 17.773]]}, "run_times": ["melt and quench of 2 cells with the learned potential PET-MAD, 64 runs (167 atoms): 2,322 to 6,673 s each on 4 vCPUs (AMD EPYC, Intel Xeon).", "r²SCAN relaxation, 127 runs (167 atoms): 107 to 737 s each on 16 vCPUs (AMD EPYC, Intel Xeon).", "HSE06 single point, 4 runs (167 atoms): 471 to 529 s each on 16 vCPUs (AMD EPYC)."]}